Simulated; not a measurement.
{"formula": "Li2CrZr2S6", "space_group": "C2/m", "property": "electric field gradients and quadrupole couplings", "method": {"name": "r²SCAN", "program": "dft", "known_error": "In our tests on 74 crystals, none a known magnet or with a U, 83 quadrupole couplings lay typically 10% from the measured ones, but small ones can be far off, and in four salts with nearly degenerate d orbitals Fe's Mössbauer splittings were mostly 1.6 to 3 times too large."}, "notes": ["The gradients are for atoms at rest. Vzz is the tensor's principal value of largest size. A coupling is the size of eQVzz/h, for the isotope's tabulated quadrupole moment Q (Stone, IAEA, INDC(NDS)-0833, 2021). A site's number counts its element's sites in the structure's order.", "The gradients are those of the magnetic state, whose order, uneven filling of the orbitals or slight distortion can give a site a gradient or an asymmetry that the structure's symmetry forbids. Where it makes a site's atoms differ, the largest is given. An NQR line leaves out the hyperfine field of that order, which would split it.", "The remaining notes are on the crystal's structure and ground state.", "Without a U, r²SCAN can turn an insulating sulfide or selenide with moments into a metal, as r²SCAN did GaV₄S₈ in our tests, though most such metals had no gap in HSE06 either.", "r²SCAN can give a metal moments that are too large, or that the real one lacks, and can choose the wrong order."], "caution": "Some of these results are doubtful; see the notes after them.", "structure": {"cell": {"a": 6.211, "b": 10.734, "c": 6.517, "beta": 108.16}, "sites": [["Li", "4g", 0, 0.1671, 0], ["Cr", "2c", 0, 0, 0.5], ["Zr", "4h", 0, 0.3347, 0.5], ["S", "4i", 0.2358, 0, 0.2636], ["S", "8j", 0.2361, 0.1597, 0.736]], "relaxed_in": "r²SCAN", "starting_structure": "a calculated one from the Alexandria database"}, "values": {"sites": {"Li": {"Vzz_1e21_V_per_m2": -0.03}, "Cr": {"Vzz_1e21_V_per_m2": -2.34, "asymmetry": 0.44, "isotope": "53Cr", "quadrupole_coupling_size_MHz": 8.5, "highest_NQR_line_MHz": 4.38}, "Zr": {"Vzz_1e21_V_per_m2": 1.28, "asymmetry": 0.34, "isotope": "91Zr", "quadrupole_coupling_size_MHz": 5.45, "highest_NQR_line_MHz": 1.6}, "S1": {"Vzz_1e21_V_per_m2": 3.33, "asymmetry": 0.09, "isotope": "33S", "quadrupole_coupling_size_MHz": 5.58, "highest_NQR_line_MHz": 2.79}, "S2": {"Vzz_1e21_V_per_m2": 4.09, "asymmetry": 0.24, "isotope": "33S", "quadrupole_coupling_size_MHz": 6.86, "highest_NQR_line_MHz": 3.46}}}, "ground_state": {"method": "r²SCAN", "program": "dft", "energy_above_hull_meV_per_atom": 32, "magnetic_order": "antiferromagnetic"}, "notes_on_the_results": {"notes": ["At Cr, Zr, S1 and S2, a coarser mesh of k-points may change the gradient by up to a quarter, or by 0.04 × 10²¹ V/m² where it is small.", "At Li the asymmetry comes out as 0.48, with Vzz towards a neighbouring S, and 7Li's coupling and highest NQR line as 0.028 and 0.014 MHz. Only Vzz is given as a value, and it shows only that the gradient is near zero, since in a metal so small a one may be mostly the k-mesh's noise.", "The remaining notes are on the crystal's structure and ground state.", "The ground state's Fermi level lies about 0.6 eV above a gap of about 1.2 eV, with 2 electrons between them for every 22 atoms."]}, "run_times": {"this_property": ["r²SCAN single point with electric field gradients, 2 runs (22 atoms, spin-polarised): 40 s (216 k-points) and 84 s (500 k-points) on 16 vCPUs (Intel Xeon)."]}}